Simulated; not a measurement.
{"formula": "C12H14Br2SiZr", "space_group": "C2/c", "property": "refractive index and optical absorption", "method": {"name": "r²SCAN+rVV10 by independent particles, moved to HSE06's gap, without excitons, local fields, phonons or spin–orbit coupling", "program": "dft", "known_error": "In our tests on three crystals of molecules or rare-gas atoms the refractive index was 6 to 9% too high, partly because their relaxed cells are denser than the measured ones."}, "notes": ["The onsets rest on HSE06's gap, which is too narrow in such crystals, and leave out excitons, which lower a real edge and so take back much of that error, or reverse it. In our two tests, that gap lay 0.3 and 0.4 eV above the measured edge of absorption.", "Coordinates of k are in the reciprocal axes of the conventional cell.", "The remaining notes are on the crystal's structure and ground state.", "In a crystal of molecules, the gap in r²SCAN+rVV10 was typically 35 to 45% narrower than by G₀W₀ in our tests."], "values": {"refractive_index_at_long_wavelengths": 1.84, "electronic_permittivity": 3.38, "refractive_index_at_589_nm": 1.89, "refractive_index_at_589_nm_by_polarisation": {"at 8° from c": 1.87, "along b": 1.89, "nearly perpendicular to the bc plane": 1.91}, "birefringence_at_long_wavelengths": 0.042, "birefringence_at_589_nm": 0.049, "abbe_number": 22, "onset_of_direct_absorption_at_1_per_μm_eV": 3.56, "onset_above_band_gap_eV": 0.04, "onset_of_direct_absorption_at_10_per_μm_eV": 4.08, "direct_absorption_at_589_nm_per_μm": 0, "efficiency_of_an_ideal_solar_cell_0.5_μm_thick_by_direct_absorption_percent": 1.0}, "structure": {"cell": {"a": 13.484, "b": 10.039, "c": 10.999, "beta": 112.32}, "sites": [["Zr", "4e", 0, 0.1797, 0.25], ["Si", "4e", 0, 0.5142, 0.25], ["C", "8f", 0.0091, 0.3863, 0.1305], ["C", "8f", 0.0375, 0.1948, 0.4965], ["C", "8f", 0.0745, 0.1956, 0.0684], ["C", "8f", 0.0783, 0.3103, 0.4568], ["C", "8f", 0.1034, 0.3113, 0.1481], ["C", "8f", 0.1264, 0.3891, 0.8178], ["H", "8f", 0.0841, 0.1194, 0.5642], ["H", "8f", 0.1289, 0.1211, 0.0592], ["H", "8f", 0.1253, 0.3189, 0.8931], ["H", "8f", 0.1395, 0.3333, 0.7399], ["H", "8f", 0.1621, 0.3373, 0.4891], ["H", "8f", 0.1842, 0.3387, 0.211], ["H", "8f", 0.1946, 0.4559, 0.8624], ["Br", "8f", 0.1584, 0.0107, 0.3387]], "relaxed_in": "r²SCAN+rVV10", "starting_structure": "a measured one from the Crystallography Open Database"}, "ground_state": {"method": "r²SCAN+rVV10", "program": "dft", "energy_above_hull_meV_per_atom": 107, "magnetic_order": "none"}, "notes_on_the_results": {"notes": ["Every transition is moved up by 0.74 eV, which makes the least direct gap 3.52 eV, as in HSE06. That is also its band gap.", "The transition across r²SCAN+rVV10's least direct gap, at the zone-boundary point k = (1, 0, 0), is forbidden or nearly so: its Kane energy 2|p|²/m is under 0.01 eV. The first transition at that point whose mean Kane energy is 1 eV or more lies 1.57 eV higher.", "Some polarisation reaches 1 per μm at 3.54 eV, and each has done so by 4.00 eV. But they don't all reach it at once until 5.27 eV.", "Up to 11 eV, the mean ε₂, smoothed by 0.1 eV, has 6 peaks, of which the lowest in energy and the most prominent are 0.42 at 3.7 eV, 2.9 at 5.4 eV, 3.3 at 6.2 eV and 5.0 at 7.2 eV."]}, "run_times": {"this_property": ["HSE06 single point with band energies (60 atoms, 18 k-points, bands at 4 k-points): 37 s on 32 vCPUs (Intel Xeon).", "r²SCAN+rVV10 single point with independent-particle optics (60 atoms, 30 k-points, 260 bands, k·p interpolation between the k-points): 50 s on 16 vCPUs (AMD EPYC).", "r²SCAN+rVV10 single point with independent-particle optics (60 atoms, 30 k-points, 1 k-point for the optics, 98 empty bands): 48 s on 16 vCPUs (Intel Xeon).", "Together these used 46 vCPU-minutes."]}}